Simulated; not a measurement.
{"formula": "SiC", "space_group": "P6_3mc", "property": "a dopant's or impurity's charge states, levels and formation energy", "of": {"defect": "interstitial Pt"}, "series": ["Guests between the atoms in SiC (P6_3mc)", "Pt between the atoms in different crystals"], "results": {"r²SCAN": {"method": {"name": "r²SCAN supercell at one k-point, searched from several starting structures in PBEsol, with more supplied afterwards, corrected for its size, and set against HSE06's band edges, with the energies of the states that are stable or nearly so from a larger supercell of 184 atoms", "program": "VASP 6.6.1 for the supercells and the alignment of the band edges, and our DFT code for the host's permittivities, gap in HSE06 and competing phases, with our own scripts for the search, the relaxations and the size correction", "known_error": "As it's run here, against 10 measured levels of interstitials (all in Si or Ge), this method was 0.08 eV off on average, or 7% of the gap (18% at worst), where guessing mid-gap is 27% off. Any that it didn't find in the gap (2) count as at its edge. That passed our mark. As it's run here, against 33 measured levels of 4d and 5d metals on a site (21 in Si or Ge), this method was 0.18 eV off on average, or 14% of the gap (35% at worst), and mostly too high, where guessing mid-gap is 26% off. Any that it didn't find in the gap (5) count as at its edge. That passed our mark. The tests of the method as it's run here weren't blind: the calculation, and our rules for which values count, were refined after results on those cases had been seen, though nothing was fitted to them. Formation energies were checked only for 8 interstitial 3d metals in Si, and were 0.43 eV (16%) from measured ones on average, and mostly too low.", "formation_energies": "They are VASP's, all lowered by 0.02 eV, which is our DFT code's difference from it on single points at a charge of +1, each with its own elements. That is because VASP's PAW files here are lighter."}, "values": {"host_band_gap_in_HSE06_eV": 3.14, "stable_charges": [3, 2, 1, 0, -1, -2], "further_charges_may_be_stable": true, "transition_levels": [{"charges": "+3/+2", "above_valence_band_eV": 0.04, "below_conduction_band_eV": 3.1}, {"charges": "+2/+1", "above_valence_band_eV": 1.09, "below_conduction_band_eV": 2.05}, {"charges": "+1/0", "above_valence_band_eV": 1.77, "below_conduction_band_eV": 1.37}, {"charges": "0/-1", "above_valence_band_eV": 2.79, "below_conduction_band_eV": 0.35}, {"charges": "-1/-2", "above_valence_band_eV": 3.08, "below_conduction_band_eV": 0.05}], "formation_energy_with_fermi_level_at_valence_band_top_eV": {"+4": 6.47, "+3": 6.41, "+2": 6.44, "+1": 7.54, "0": 9.31, "-1": 12.1, "-2": 15.19}, "formation_energy_with_fermi_level_in_mid_gap_eV": 9.11, "growth_for_these_energies": {"favours_the_defect": "most", "chemical_potentials_from_elements_at_0_K_eV": {"Pt": -0.86}, "in_equilibrium_with": ["elemental C", "solid Pt₂Si from the Materials Project"]}, "unpaired_electrons": {"+3": 1, "+2": 0, "+1": 1, "0": 0, "-1": 1, "-2": 0}, "capture_of_a_carrier": {"charge_before": 0, "captures": "hole", "zero_phonon_line_eV": 1.77, "relaxation_energy_eV": 0.88, "mean_phonon_energy_meV": null, "huang_rhys_factor": null, "classical_barrier_to_nonradiative_capture_eV": null, "emission_peak_if_radiative_eV": 0.89, "emission_width_at_300_K_eV": null}}, "bader_charges": {"method": "Bader's partition of r²SCAN's density in our DFT code, on VASP's structures and spins, in units of e. They are usually much smaller than formal charges.", "by_the_cell's_charge": {"+3": {"guest": -1.6, "nearest_neighbours": [{"element": "Si", "count": 4, "mean_charge": 2.81, "in_the_perfect_crystal": 2.89}, {"element": "C", "count": 1, "mean_charge": -0.91, "in_the_perfect_crystal": -2.89}]}, "+2": {"guest": -1.79, "nearest_neighbours": [{"element": "Si", "count": 4, "mean_charge": 2.81, "in_the_perfect_crystal": 2.89}, {"element": "C", "count": 1, "mean_charge": -1.02, "in_the_perfect_crystal": -2.89}]}, "+1": {"guest": -1.83, "nearest_neighbours": [{"element": "Si", "count": 4, "mean_charge": 2.81, "in_the_perfect_crystal": 2.89}, {"element": "C", "count": 1, "mean_charge": -1.29, "in_the_perfect_crystal": -2.89}]}, "0": {"guest": -1.03, "nearest_neighbours": [{"element": "Si", "count": 3, "mean_charge": 2.79, "in_the_perfect_crystal": 2.9}, {"element": "C", "count": 3, "mean_charge": -2.48, "in_the_perfect_crystal": -2.89}]}, "−1": {"guest": -1.02, "nearest_neighbours": [{"element": "Si", "count": 3, "mean_charge": 2.67, "in_the_perfect_crystal": 2.9}, {"element": "C", "count": 3, "mean_charge": -2.53, "in_the_perfect_crystal": -2.89}]}, "−2": {"guest": -0.98, "nearest_neighbours": [{"element": "Si", "count": 3, "mean_charge": 2.53, "in_the_perfect_crystal": 2.9}, {"element": "C", "count": 3, "mean_charge": -2.57, "in_the_perfect_crystal": -2.89}]}}}, "second_code": {"method": "Our DFT code repeated the stable states in r²SCAN as single points on VASP's structures and spins, with its own PAW files and its own energies of the elements. It then searched each for a lower electronic state, with the spin free and the atoms held. The structures, the band edges, any change in a larger supercell and any hydrogen-like estimate are taken from the first calculation, so those aren't checked.", "levels_above_valence_band": {"(+3/+2)": {"VASP_eV": 0.04, "dft_eV": 0.05, "difference_as_percent_of_the_gap": 0.5}, "(+2/+1)": {"VASP_eV": 1.09, "dft_eV": 1.11, "difference_as_percent_of_the_gap": 0.7}, "(+1/0)": {"VASP_eV": 1.77, "dft_eV": 1.73, "difference_as_percent_of_the_gap": -1.4}, "(0/−1)": {"VASP_eV": 2.79, "dft_eV": 2.79, "difference_as_percent_of_the_gap": -0.2}, "(−1/−2)": {"VASP_eV": 3.08, "dft_eV": 3.07, "difference_as_percent_of_the_gap": -0.6}}, "formation_energy_from_the_elements_in_mid_gap": {"VASP_eV": 8.26, "dft_eV": 8.25, "difference_as_percent": -0.2}, "search_by_charge": {"+3": "It found no state more than 0.05 eV lower.", "+2": "It found no state more than 0.05 eV lower.", "+1": "It found no state more than 0.05 eV lower.", "0": "It found no state more than 0.05 eV lower.", "−1": "It found no state more than 0.05 eV lower.", "−2": "It found no state more than 0.05 eV lower."}}, "g0w0": {"method": "Our DFT code ran G₀W₀ from r²SCAN, without spin–orbit coupling, on the host's own cell, with a k-mesh of 6×6×2, and on the defect's closed shells, with the supercell's 96 sites and one k-point. A closed shell's quasiparticle gives the level with the atoms held, and our own code corrects that for the cell's size, taking its charge as a point. VASP's energy of the relaxation that follows is added where an electron leaves, and subtracted where one arrives. A level that takes several electrons at once is the mean of its steps. These levels weren't converged in the cell's size or checked against measurements, and a d or f level can depend strongly on the functional from which G₀W₀ starts.", "host's_gap_eV": 3.47, "levels": {"(+3/+2)": {"r²SCAN's_level_as_percent_of_HSE06's_gap": 1, "G₀W₀'s_level_above_its_valence_band_eV": -0.11, "as_percent_of_its_gap": -3, "steps": [{"from_charge": 2, "to_charge": 3, "G₀W₀'s_level_with_the_atoms_held_eV": -0.48, "r²SCAN's_relaxation_energy_eV": 0.32, "change_in_a_larger_supercell_eV": 0.06}]}, "(+2/+1)": {"r²SCAN's_level_as_percent_of_HSE06's_gap": 35, "G₀W₀'s_level_above_its_valence_band_eV": 1.16, "as_percent_of_its_gap": 33, "steps": [{"from_charge": 2, "to_charge": 1, "G₀W₀'s_level_with_the_atoms_held_eV": 1.55, "r²SCAN's_relaxation_energy_eV": 0.37, "change_in_a_larger_supercell_eV": -0.02}]}, "(+1/0)": {"r²SCAN's_level_as_percent_of_HSE06's_gap": 56, "G₀W₀'s_level_above_its_valence_band_eV": 1.76, "as_percent_of_its_gap": 51, "steps": [{"from_charge": 0, "to_charge": 1, "G₀W₀'s_level_with_the_atoms_held_eV": 0.78, "r²SCAN's_relaxation_energy_eV": 0.88, "doubt": "Relaxed from its copy nearest the initial structure, the final state lies 0.06 eV lower in this supercell, so the relaxation energy is unsure by at least that difference. The guest has a host atom's site at a charge of +1 but not at 0, so this relaxation energy includes that rearrangement.", "change_in_a_larger_supercell_eV": 0.11}]}, "(0/−1)": {"r²SCAN's_level_as_percent_of_HSE06's_gap": 89, "G₀W₀'s_level_above_its_valence_band_eV": 2.95, "as_percent_of_its_gap": 85, "steps": [{"from_charge": 0, "to_charge": -1, "G₀W₀'s_level_with_the_atoms_held_eV": 3.53, "r²SCAN's_relaxation_energy_eV": 0.53, "change_in_a_larger_supercell_eV": -0.05}]}, "(−1/−2)": {"r²SCAN's_level_as_percent_of_HSE06's_gap": 98, "G₀W₀'s_level_above_its_valence_band_eV": 3.16, "as_percent_of_its_gap": 91, "steps": [{"from_charge": -2, "to_charge": -1, "G₀W₀'s_level_with_the_atoms_held_eV": 2.69, "r²SCAN's_relaxation_energy_eV": 0.47}]}}}}, "HSE06": {"method": {"name": "HSE06 supercell at one k-point, with the atoms relaxed from where r²SCAN left them after a search in PBEsol, and from the structures that were supplied afterwards, and corrected for its size, with r²SCAN's changes of energy in a larger supercell of 184 atoms", "program": "Our DFT code, after the semilocal runs in VASP 6.6.1, with our own scripts for the search, the relaxations and the size correction", "known_error": "As it's run here, against 9 measured levels of interstitials (all in Si or Ge), this method was 0.13 eV off on average, or 12% of the gap (28% at worst), where guessing mid-gap is 26% off. Any that it didn't find in the gap (2) count as at its edge. That missed our pass mark, since it lacked over a fifth of the levels. It gave no value for 1 more. As it's run here, against 33 measured levels of 4d and 5d metals on a site (21 in Si or Ge), this method was 0.12 eV off on average, or 10% of the gap (32% at worst), and mostly too high, where guessing mid-gap is 26% off. Any that it didn't find in the gap (6) count as at its edge. That passed our mark. The tests of the method as it's run here weren't blind: the calculation, and our rules for which values count, were refined after results on those cases had been seen, though nothing was fitted to them."}, "values": {"host_band_gap_eV": 3.14, "stable_charges": [2, 1, 0, -1, -2], "further_charges_may_be_stable": true, "transition_levels": [{"charges": "+2/+1", "above_valence_band_eV": 1.02, "below_conduction_band_eV": 2.12}, {"charges": "+1/0", "above_valence_band_eV": 1.41, "below_conduction_band_eV": 1.73}, {"charges": "0/-1", "above_valence_band_eV": 2.8, "below_conduction_band_eV": 0.33}, {"charges": "-1/-2", "above_valence_band_eV": 2.98, "below_conduction_band_eV": 0.16}], "capture_of_a_carrier": {"charge_before": 1, "captures": "electron", "zero_phonon_line_eV": 1.73, "relaxation_energy_eV": 1.22, "mean_phonon_energy_meV": null, "huang_rhys_factor": null, "classical_barrier_to_nonradiative_capture_eV": null, "emission_peak_if_radiative_eV": null, "emission_width_at_300_K_eV": null}}}, "DD-RSH-CAM": {"method": {"name": "DD-RSH-CAM supercell at one k-point, with the atoms relaxed from where r²SCAN left them after a search in PBEsol, and from the structures that were supplied afterwards, and corrected for its size, with r²SCAN's changes of energy in a larger supercell of 184 atoms", "program": "Our DFT code, after the semilocal runs in VASP 6.6.1, with our own scripts for the search, the relaxations and the size correction", "known_error": "As it's run here, against 9 measured levels of interstitials (all in Si or Ge), this method was 0.23 eV off on average, or 20% of the gap (54% at worst), and mostly too high, where guessing mid-gap is 26% off. Any that it didn't find in the gap (2) count as at its edge. That missed our pass mark, since it lacked over a fifth of the levels. It gave no value for 1 more. As it's run here, against 31 measured levels of 4d and 5d metals on a site (21 in Si or Ge), this method was 0.17 eV off on average, or 13% of the gap (32% at worst), and mostly too high, where guessing mid-gap is 25% off. Any that it didn't find in the gap (6) count as at its edge. That passed our mark. It gave no value for 2 more. The tests of the method as it's run here weren't blind: the calculation, and our rules for which values count, were refined after results on those cases had been seen, though nothing was fitted to them."}, "values": {"host_band_gap_eV": 3.34, "stable_charges": [4, 2, 1, 0, -1, -2], "further_charges_may_be_stable": true, "transition_levels": [{"charges": "+4/+2", "above_valence_band_eV": 0.03, "below_conduction_band_eV": 3.31}, {"charges": "+2/+1", "above_valence_band_eV": 1.18, "below_conduction_band_eV": 2.15}, {"charges": "+1/0", "above_valence_band_eV": 1.58, "below_conduction_band_eV": 1.76}, {"charges": "0/-1", "above_valence_band_eV": 2.92, "below_conduction_band_eV": 0.42}, {"charges": "-1/-2", "above_valence_band_eV": 3.1, "below_conduction_band_eV": 0.24}], "capture_of_a_carrier": {"charge_before": 1, "captures": "electron", "zero_phonon_line_eV": 1.76, "relaxation_energy_eV": 1.23, "mean_phonon_energy_meV": null, "huang_rhys_factor": null, "classical_barrier_to_nonradiative_capture_eV": null, "emission_peak_if_radiative_eV": null, "emission_width_at_300_K_eV": null}}}}, "agreement": "The functionals r²SCAN, HSE06 and DD-RSH-CAM agree that this defect can turn positive (a donor level) or negative (an acceptor level), but not on its charges: in r²SCAN it is stable at a charge of +3, +2, +1, 0, −1 and −2; in HSE06 at +2, +1, 0, −1 and −2; in DD-RSH-CAM at +4, +2, +1, 0, −1 and −2. A level counts here however deep it is, and needn't dope the crystal. Further charges may be stable in each. Of the levels that can be compared, (+1/0) differs most: r²SCAN, HSE06 and DD-RSH-CAM put it 56%, 45% and 47% of the way up their gaps, and differ by 11% of the gap. These results aren't independent: they share the structures that were supplied, the hybrids otherwise start from r²SCAN's structures and spins, or from each other's, and try no other charge, and r²SCAN takes HSE06's band edges.", "formation_energy_from_the_elements_in_mid_gap": {"about": "The guest comes from its element at 0 K, and any atom that it replaces returns to its own, so no compound limits their chemical potentials. The Fermi level is in the middle of HSE06's gap, and each method has its own lowest charge there. The elements have r²SCAN's structures and magnetic orders in each method, but for weak moments and moves worth under 0.05 eV, and any change that r²SCAN found in a larger supercell is added in each. Unless it's noted otherwise, the r²SCAN and rev-vdW-DF2 values are VASP's, shifted by our DFT code's difference from it on single points in r²SCAN. The HSE06 value comes from the same code and supercells as its levels, with no dispersion forces. The rev-vdW-DF2 value comes from single points in VASP on r²SCAN's structures and spins, at each charge within 0.5 eV of the lowest in r²SCAN. HSE06's and rev-vdW-DF2's formation energies haven't been checked against measurements. The charge in mid-gap is +1 in r²SCAN, 0 in HSE06, 0 in rev-vdW-DF2. HSE06's value rests on elemental Pt, and a hybrid is poorly suited to a metal with partly filled d bands.", "r²SCAN": {"program": "VASP, shifted towards our DFT code", "charge": 1, "energy_eV": 8.25}, "HSE06": {"program": "our DFT code", "charge": 0, "energy_eV": 8.01, "by_charge_with_fermi_level_at_valence_band_top_eV": {"+2": 5.58, "+1": 6.6, "0": 8.01, "−1": 10.81, "−2": 13.79}}, "rev-vdW-DF2": {"program": "VASP, shifted towards our DFT code", "charge": 0, "energy_eV": 8.31}, "agreement": {"on_the_sign": "they agree", "spread_eV": 0.3, "spread_as_percent_of_the_mean_size": 4}}, "explaining_quantities": {"about": "These are for the first supercell, and the charges that came out stable, except those whose energy is only an estimate. Each functional relaxes from the last one's structure, and stops once it's predicted to gain under 8 meV more (16 in r²SCAN, after its first step), so distances may be a few hundredths of an Å off its own minimum, or still the last one's. One k-point can split bonds that should be equal, by as much as 6% for a soft centre in a narrow gap, and so a splitting of that size doesn't show a real distortion. A guest's move off its site may be false too. Orbitals are Kohn–Sham ones at the supercell's one k-point, which misses the band edges, and count from that functional's own valence-band top with no correction for the cell's charge, so they aren't transition levels. The nearest atoms needn't all be bonded.", "host_band_edges_on_r²SCAN's_structure_with_the_mean_potentials_aligned": {"r²SCAN": {"valence_band_top_eV": 0.0, "conduction_band_bottom_eV": 2.61}, "HSE06": {"valence_band_top_eV": -0.48, "conduction_band_bottom_eV": 2.66}}, "host_static_permittivity_in_r²SCAN_principal_values": [9.8, 9.8, 10.4], "r²SCAN": {"moments_and_shares": "within VASP's atomic spheres", "by_charge": {"+3": {"nearest_atoms_Å": {"C": [2.17], "Si": [2.25, 2.25, 2.28, 2.3]}, "largest_move_of_a_host_atom_Å": 2.36, "the_cell's_moment_μB": 1, "moment_on_the_guest_μB": 0.14, "highest_filled_orbital": {"eV": -0.06, "percent_on_the_guest": 20}, "lowest_empty_orbital": {"eV": 0.45, "percent_on_the_guest": 27}}, "+2": {"nearest_atoms_Å": {"C": [2.15], "Si": [2.25, 2.25, 2.26, 2.27]}, "largest_move_of_a_host_atom_Å": 2.39, "the_cell's_moment_μB": 0, "highest_filled_orbital": {"eV": 0.1, "percent_on_the_guest": 22}, "lowest_empty_orbital": {"eV": 1.37, "percent_on_the_guest": 12}}, "+1": {"nearest_atoms_Å": {"C": [2.13], "Si": [2.24, 2.25, 2.25, 2.26]}, "largest_move_of_a_host_atom_Å": 2.34, "the_cell's_moment_μB": 1, "moment_on_the_guest_μB": 0.04, "highest_filled_orbital": {"eV": 0.99, "percent_on_the_guest": 12}, "lowest_empty_orbital": {"eV": 2.26, "percent_on_the_guest": 35}}, "0": {"nearest_atoms_Å": {"C": [2.0, 2.02, 2.22], "Si": [2.13, 2.25, 2.3]}, "largest_move_of_a_host_atom_Å": 0.61, "the_cell's_moment_μB": 0, "highest_filled_orbital": {"eV": 0.67, "percent_on_the_guest": 28}, "lowest_empty_orbital": {"eV": 2.7, "percent_on_the_guest": 13}}, "-1": {"nearest_atoms_Å": {"C": [2.01, 2.03, 2.32], "Si": [2.13, 2.3, 2.32]}, "largest_move_of_a_host_atom_Å": 0.73, "the_cell's_moment_μB": 1, "moment_on_the_guest_μB": 0.01, "highest_filled_orbital": {"eV": 1.7, "percent_on_the_guest": 9}, "lowest_empty_orbital": {"eV": 2.58, "percent_on_the_guest": 5}}, "-2": {"nearest_atoms_Å": {"C": [2.02, 2.04, 2.37], "Si": [2.14, 2.33, 2.33]}, "largest_move_of_a_host_atom_Å": 0.84, "the_cell's_moment_μB": 0, "highest_filled_orbital": {"eV": 1.78, "percent_on_the_guest": 6}, "lowest_empty_orbital": {"eV": 3.05, "percent_on_the_guest": 11}}}}, "HSE06": {"moments_and_shares": "Hirshfeld's and Voronoi's, in our DFT code", "by_charge": {"+2": {"nearest_atoms_Å": {"C": [2.14], "Si": [2.25, 2.25, 2.26, 2.27]}, "largest_move_of_a_host_atom_Å": 2.39, "the_cell's_moment_μB": 0, "highest_filled_orbital": {"eV": 0.11, "percent_on_the_guest": 11}, "lowest_empty_orbital": {"eV": 2.05, "percent_on_the_guest": 7}}, "+1": {"nearest_atoms_Å": {"C": [2.13], "Si": [2.23, 2.24, 2.24, 2.27]}, "largest_move_of_a_host_atom_Å": 2.34, "the_cell's_moment_μB": 1, "moment_on_the_guest_μB": 0.07, "highest_filled_orbital": {"eV": 0.98, "percent_on_the_guest": 7}, "lowest_empty_orbital": {"eV": 2.8, "percent_on_the_guest": 16}}, "0": {"nearest_atoms_Å": {"C": [1.99, 2.0, 2.2], "Si": [2.11, 2.26, 2.3]}, "largest_move_of_a_host_atom_Å": 0.6, "the_cell's_moment_μB": 0, "highest_filled_orbital": {"eV": 0.69, "percent_on_the_guest": 14}, "lowest_empty_orbital": {"eV": 3.27, "percent_on_the_guest": 4}}, "-1": {"nearest_atoms_Å": {"C": [2.0, 2.02, 2.29], "Si": [2.13, 2.29, 2.32]}, "largest_move_of_a_host_atom_Å": 0.72, "the_cell's_moment_μB": 1, "moment_on_the_guest_μB": 0.01, "highest_filled_orbital": {"eV": 1.93, "percent_on_the_guest": 3}, "lowest_empty_orbital": {"eV": 3.1, "percent_on_the_guest": 1}}, "-2": {"nearest_atoms_Å": {"C": [2.02, 2.03, 2.35], "Si": [2.14, 2.32, 2.33]}, "largest_move_of_a_host_atom_Å": 0.83, "the_cell's_moment_μB": 0, "highest_filled_orbital": {"eV": 1.94, "percent_on_the_guest": 2}, "lowest_empty_orbital": {"eV": 3.58, "percent_on_the_guest": 3}}}}, "DD-RSH-CAM": {"moments_and_shares": "Hirshfeld's and Voronoi's, in our DFT code", "by_charge": {"+4": {"nearest_atoms_Å": {"Si": [2.24, 2.27, 2.29, 2.36], "C": [2.79, 2.79]}, "largest_move_of_a_host_atom_Å": 3.06, "the_cell's_moment_μB": 0, "highest_filled_orbital": {"eV": -0.39, "percent_on_the_guest": 0}, "lowest_empty_orbital": {"eV": 2.24, "percent_on_the_guest": 3}}, "+2": {"nearest_atoms_Å": {"C": [2.15], "Si": [2.25, 2.25, 2.25, 2.27]}, "largest_move_of_a_host_atom_Å": 2.4, "the_cell's_moment_μB": 0, "highest_filled_orbital": {"eV": 0.14, "percent_on_the_guest": 11}, "lowest_empty_orbital": {"eV": 2.37, "percent_on_the_guest": 7}}, "+1": {"nearest_atoms_Å": {"C": [2.14], "Si": [2.23, 2.24, 2.24, 2.27]}, "largest_move_of_a_host_atom_Å": 2.34, "the_cell's_moment_μB": 1, "moment_on_the_guest_μB": 0.07, "highest_filled_orbital": {"eV": 0.96, "percent_on_the_guest": 6}, "lowest_empty_orbital": {"eV": 3.1, "percent_on_the_guest": 15}}, "0": {"nearest_atoms_Å": {"C": [1.99, 2.01, 2.2], "Si": [2.1, 2.25, 2.3]}, "largest_move_of_a_host_atom_Å": 0.61, "the_cell's_moment_μB": 0, "highest_filled_orbital": {"eV": 0.66, "percent_on_the_guest": 13}, "lowest_empty_orbital": {"eV": 3.5, "percent_on_the_guest": 3}}, "-1": {"nearest_atoms_Å": {"C": [2.01, 2.02, 2.3], "Si": [2.13, 2.29, 2.32]}, "largest_move_of_a_host_atom_Å": 0.72, "the_cell's_moment_μB": 1, "moment_on_the_guest_μB": 0.01, "highest_filled_orbital": {"eV": 1.93, "percent_on_the_guest": 2}, "lowest_empty_orbital": {"eV": 3.33, "percent_on_the_guest": 1}}, "-2": {"nearest_atoms_Å": {"C": [2.02, 2.03, 2.36], "Si": [2.13, 2.33, 2.33]}, "largest_move_of_a_host_atom_Å": 0.83, "the_cell's_moment_μB": 0, "highest_filled_orbital": {"eV": 1.95, "percent_on_the_guest": 2}, "lowest_empty_orbital": {"eV": 3.8, "percent_on_the_guest": 3}}}}}, "structure": {"host": {"relaxed_in": "r²SCAN", "relaxed_by": "our DFT code", "cell": {"a": 3.078, "c": 10.077}, "sites": [["Si", "2a", 0, 0, 0], ["Si", "2b", "1/3", "2/3", 0.2501], ["C", "2a", 0, 0, 0.1874], ["C", "2b", "1/3", "2/3", 0.4381]], "starting_structure": "a calculated one from the Alexandria database"}, "defect_in_r²SCAN": {"supercell_vectors_Å": [[0.0, 0.0, 10.077], [9.233, 5.331, 0.0], [0.0, 10.662, 0.0]], "the_16_nearest_atoms_from_the_guest_by_charge_Å": {"+3": [["C", 0.69, 0.4, 2.02], ["Si", -0.21, -2.16, 0.61], ["Si", -1.98, 0.89, 0.61], ["Si", 1.93, 1.11, 0.49], ["Si", -0.22, -0.13, -2.29], ["C", 1.38, 2.68, -0.18], ["C", 3.01, -0.15, -0.18], ["C", -1.74, 2.58, -0.11], ["C", 1.37, -2.8, -0.11], ["C", 1.82, 1.05, 2.31], ["Si", -0.54, -0.31, 3.1], ["C", -0.2, 1.69, -2.67], ["C", 1.37, -1.02, -2.67], ["C", -0.26, -2.04, 2.46], ["C", -1.9, 0.79, 2.47], ["C", -3.32, -0.12, -0.12]], "+2": [["C", 0.66, 0.38, 2.01], ["Si", -2.02, 0.81, 0.57], ["Si", -0.3, -2.16, 0.57], ["Si", -0.33, -0.2, -2.22], ["Si", 1.9, 1.1, 0.56], ["C", 1.31, 2.63, -0.19], ["C", 2.94, -0.18, -0.19], ["C", -1.81, 2.53, -0.13], ["C", 1.29, -2.84, -0.13], ["C", 1.81, 1.04, 2.35], ["Si", -0.57, -0.33, 3.08], ["C", -0.27, 1.63, -2.69], ["C", 1.28, -1.06, -2.69], ["C", -1.96, 0.74, 2.44], ["C", -0.34, -2.07, 2.44], ["C", -3.4, -0.16, -0.13]], "+1": [["C", 0.66, 0.38, 1.99], ["Si", -0.33, -0.19, -2.21], ["Si", -2.01, 0.82, 0.6], ["Si", -0.29, -2.15, 0.6], ["Si", 1.88, 1.08, 0.64], ["C", 1.33, 2.63, -0.14], ["C", 2.95, -0.17, -0.14], ["Si", -0.54, -0.31, 3.05], ["C", -1.8, 2.54, -0.1], ["C", 1.3, -2.84, -0.1], ["C", -0.26, 1.64, -2.67], ["C", 1.29, -1.05, -2.67], ["C", 1.84, 1.06, 2.43], ["C", -1.97, 0.74, 2.47], ["C", -0.34, -2.08, 2.47], ["C", -3.39, -0.16, -0.11]], "0": [["C", -0.68, -1.88, -0.08], ["C", 1.52, 1.32, 0.06], ["Si", 1.84, -0.55, 0.91], ["C", -1.87, 1.2, 0.04], ["Si", -1.97, -0.77, 0.76], ["Si", -0.24, 2.15, 0.76], ["Si", -0.3, -1.62, -1.88], ["Si", 1.38, 1.15, -1.85], ["Si", -1.78, 1.15, -1.85], ["C", 1.33, -0.67, -2.45], ["C", 1.43, -0.64, 2.69], ["C", -1.79, -0.63, -2.5], ["C", -0.2, 2.02, -2.46], ["Si", -0.19, 0.24, 3.2], ["C", -1.77, -0.66, 2.61], ["C", -0.2, 2.04, 2.62]], "-1": [["C", -0.81, -1.84, -0.15], ["C", 1.26, 1.59, -0.11], ["Si", 1.84, -0.5, 0.94], ["Si", -2.08, -0.72, 0.66], ["C", -1.98, 1.19, -0.03], ["Si", -0.38, 2.19, 0.66], ["Si", -0.44, -1.58, -1.93], ["Si", 1.2, 1.23, -1.93], ["C", 1.18, -0.63, -2.52], ["Si", -1.92, 1.17, -1.92], ["C", 1.25, -0.66, 2.69], ["Si", -0.35, 0.26, 3.12], ["C", -1.92, -0.64, 2.54], ["C", -1.93, -0.61, -2.56], ["C", -0.35, 2.06, 2.53], ["C", -0.38, 2.07, -2.55]], "-2": [["C", -0.86, -1.82, -0.16], ["C", 1.14, 1.68, -0.18], ["Si", 1.85, -0.47, 0.97], ["Si", -2.12, -0.71, 0.63], ["Si", -0.46, 2.2, 0.62], ["C", -2.05, 1.19, -0.05], ["Si", -0.5, -1.58, -1.94], ["Si", 1.11, 1.24, -1.96], ["C", 1.11, -0.63, -2.55], ["C", 1.15, -0.69, 2.69], ["Si", -2.0, 1.16, -1.93], ["Si", -0.41, 0.25, 3.09], ["C", 2.82, -1.64, -0.04], ["C", -1.99, -0.64, 2.51], ["C", -0.43, 2.06, 2.51], ["C", -2.0, -0.62, -2.58]]}}}, "notes": {"on all the methods": ["Charges from +4 to −2 were calculated, in a supercell of 96 atoms whose images lie 10.1 Å apart. There, at one mean-value k-point, away from Γ, VASP relaxed 72 defect structures with PBEsol, and then, with r²SCAN, the best at each charge that the defect held. A relaxation stops, often at its first step in the second functional, once it is predicted to gain under 4 meV more in the first or 8 meV in the second (16 after its first step), and that gain is counted. One that runs out of steps may have up to 50 meV left. The size correction (after Kumagai and Oba) uses a static permittivity of 9.8 to 10.4 by axis. Of the structures in PBEsol, 36 began from random places, at charges of +2, +1 and 0. Where PBEsol left other forms near the best there, the lowest few were relaxed in r²SCAN too. Last, six in PBEsol began from the best structure of a nearby charge. That stage, with its finds carried to nearby charges, lowered the first supercell's own state by 0.34 eV at 0. After all that, nine more structures were supplied, since other runs of ours suggested a lower state or a further stable charge. At +4, +3, −1 and −2 there were four from a separate search of ours for the same defect, in r²SCAN and HSE06, whose moves of the atoms were copied from a wider supercell. At +3 there was one that we had relaxed from the structure that was supplied at the next charge. At +3, +2 and +1 there were three that we had reached by relaxations, at this charge or others, from a structure that a separate search of ours by DFT had found for the same defect in another supercell. At +4 there was one that we had reached by relaxations, at this charge or others, from a structure that our searches by DFT had found for another guest in this crystal. Each was relaxed in r²SCAN in the first supercell and, if it was sound there, in the larger one, which decides. That lowered r²SCAN's own state by 1.80 eV at +4, 1.89 eV at +3, 0.89 eV at +2 and 0.61 eV at +1. At −1 and −2 it gave the only state that the defect holds by itself in r²SCAN. This study's search in PBEsol hadn't reached −1 and −2. Each form that we had reached so was also tried in PBEsol at any nearby charge where it seemed promising, and only the best were supplied.", "But for what was supplied, only its likeliest places and some random ones were calculated, so a lower one may have been missed.", "A guest that takes a host atom's site, and leaves that atom between the others, can count as this defect too, but the search often misses such forms. The values aren't compared with those of the two as separate defects, which may cost less.", "Only the nearest neighbours are listed, so longer bonds may be left out.", "Every value leaves out spin–orbit coupling, which in r²SCAN hardly changes the host's gap. It is strong in the 5d shell of Pt, so any level or spin that involves that shell is less sure.", "The host was relaxed with its symmetry kept. On a coarser k-mesh that both codes took, VASP's gap with the supercell's PAW files differs from our DFT code's in HSE06 by +0.004 eV (+0.1%), and in DD-RSH-CAM by +0.027 eV (+0.8%).", "DD-RSH-CAM's share of exact exchange comes from the electronic permittivity in r²SCAN, and wasn't made self-consistent. Fitted to the screening in the random-phase approximation on r²SCAN's bands, its inverse range is 1.45 Å⁻¹.", "The search can still miss a lower structure. In 91 settled defects of a random sample, twelve further random starting structures at each charge that they held lowered the least energy at some Fermi level by over 0.1 eV in 11, in r²SCAN's first supercell. The median of those falls was 0.4 eV (17% of the gap), and the largest 1.9 eV. Counting unstable charges too, 27 of 424 states fell by over 0.1 eV. This record's values include no such further random structures.", "At a charge of 0, the stage with random starts replaced the search's earlier state, for a gain of under 0.5 eV. That earlier state didn't go on to any larger supercell or hybrid, where it could be the lower. ", "To scale any error here, 0.1 eV is 3.2% of this crystal's gap in HSE06. The tests and other runs of ours that the methods' notes cite mostly used earlier builds of the programs."], "on r²SCAN": ["Aligned by the mean electrostatic potential, HSE06's valence-band top lies 0.48 eV below r²SCAN's, and its conduction-band bottom 0.05 eV above r²SCAN's, whose gap is 2.61 eV with the supercell's settings. Unless it is said below, a deep level stays put while those edges move, so its depth changes by that edge's shift.", "With r²SCAN, VASP also relaxed the states that are stable or nearly so in a larger supercell, of 184 atoms whose images lie 13.0 Å apart, and corrected them likewise. That changed their energies by −0.18 eV at +4, −0.23 eV at +3, −0.18 eV at +2, −0.19 eV at +1, −0.08 eV at 0, −0.14 eV at −1 and −0.14 eV at −2. The results include those changes, while the structures and the relaxation that follows a capture are the first cell's. Any other charge takes the change of the nearest one that was repeated. Counting from the valence-band top, the first cell alone gave (+2/+1) at 1.11 eV; (+1/0) at 1.66 eV; (0/−1) at 2.85 eV; (−1/−2) at 3.09 eV. A still larger cell might move (+1/0) and the formation energy by up to as much again, either way.", "At a charge of +3, with one unpaired electron and 41% of the atoms' spin on one Pt and one C, it has 1 C at 2.17 Å and 4 Si at 2.25 to 2.30 Å, and one C atom has moved 2.4 Å away from it, and two C have formed a bond of 1.34 Å. At a charge of +2, it has 1 C at 2.15 Å and 4 Si at 2.26 Å, and one C atom has moved 2.4 Å away from it, and two C have formed a bond of 1.37 Å. At a charge of +1, with one unpaired electron and 56% of the atoms' spin on one C, it has 1 C at 2.13 Å and 4 Si at 2.25 Å, and one C atom has moved 2.3 Å away from it, and two C have formed a bond of 1.43 Å. At a charge of 0, it has 3 C at 2.00 to 2.22 Å and 3 Si at 2.13 to 2.30 Å. At a charge of −1, with one unpaired electron and 35% of the atoms' spin on one Si, it has 3 C at 2.01 to 2.32 Å and 3 Si at 2.13 to 2.32 Å, and one Si atom has moved 0.7 Å away from it.", "At a charge of +4 it or the atoms near it can rearrange, but the best such structure that was found misses being stable by 0.06 eV where it comes nearest: it has 4 Si at 2.24 to 2.37 Å, and one C atom has moved 3.1 Å away from it, and two C have formed a bond of 1.27 Å.", "From its element at 0 K, whatever else that would form, it costs 0.86 eV less.", "At a charge of 0 the defect can capture a hole from the valence-band top, which frees 1.77 eV. The atoms then rearrange, by 37.3 amu^½ Å in mass-weighted distance, and give 0.88 eV to phonons, so the emission peaks at 0.89 eV. Of that relaxation, 0.11 eV is the correction for the cell's size, mostly for the ions' polarisation beyond it. The motion and its forces are only those within the cell. An atom moves by 1.5 Å or more, even to the nearest copy of the final structure. Any error in HSE06's gap passes into these energies. So this capture's relaxation may include a step from one well to another, which one pair of parabolas doesn't describe, and no phonon energy, Huang–Rhys factor, barrier or width is given. The two charges' structures weren't found in matching places and orientations, and copies that are alike in the crystal can differ in energy in this supercell at its one k-point. So the final state was relaxed again from its copy nearest the initial structure, and ended 0.06 eV lower. The relaxation above is to the state as first found, and is unsure by at least that difference, which is 6% of it. This isn't the light of a transition within Pt's own d or f shells, which wasn't calculated. In our tests of an earlier version of this method in GaN, emission peaks were 0.15 to 0.9 eV too low, or 4 to 26% of its gap. The guest has a host atom's site at a charge of +1 but not at 0, so the zero-phonon line and any relaxation energy include that rearrangement, which a capture may not bring about.", "Where Pt has a partly filled d or f shell, its levels are less sure, since r²SCAN misplaces such a shell. That near the valence-band top, and at so high a charge, (+3/+2) may not lie in the gap at all, given the error of the correction for the cell's size. That near the conduction-band bottom, and at so high a charge, (−1/−2) may not lie in the gap at all, given the error of the correction for the cell's size. The study stops at a charge of −2, though the defect may have room for more electrons. So a level may be missing, and the formation energy too high where the Fermi level is high.", "The size correction reaches 3.6 eV in the first supercell, so the energy at a charge of +4 and +3 is less sure. The level (+3/+2) lies inside r²SCAN's own valence band, and would leave the gap if it moved with that edge to HSE06's. Its structure at a charge of −2 isn't described here, and may differ by bonds that are broken or made. HSE06 often makes so wide a gap too narrow, by a few tenths of an eV or, in the widest, by over 2 eV, so levels may lie further from one edge or both than is given, and one just inside the true gap may be missed. The edges' error also passes into the formation energies of charged states, and of those with a shallow or localised carrier.", "The chemical potentials rest on energies at 0 K in r²SCAN, by our DFT code, of the elements, the host and any competing phases, each relaxed within its symmetry and searched for lower magnetic states in small cells. Those phases were picked from lists of known and predicted crystals by earlier calculations and learned potentials' estimates, so one may have been missed. Unmeasured cells that seem to be only the host with a little of the guest weren't counted.", "At a charge of +3, +2 and +1 it has in effect taken one C's site in the first supercell, so the atom without a site is the host's."], "on HSE06": ["Our DFT code then relaxed the perfect cell and 14 of the defect's structures in HSE06, on the same lattice. The perfect cell's atoms hardly moved. The valence-band top and the gap of 3.14 eV are HSE06's by our DFT code for the crystal's own cell, whose atoms were relaxed likewise, but on a k-mesh and with its symmetry kept. That hardly changed the gap.", "At each structure's end our DFT code searched for a lower electronic state, with the net spin free. The atoms were held in that search, so it can miss a state that is lower only once they have moved. For the states that count it found none more than 0.03 eV lower.", "Last, this hybrid relaxed the defect straight from each supplied structure. At +4, +3, +2, +1, −1 and −2 that gave the state that counts, whose gain on relaxing is from there.", "With r²SCAN, VASP also relaxed the states that are stable or nearly so in a larger supercell, of 184 atoms whose images lie 13.0 Å apart, and corrected them likewise. That changed their energies by −0.18 eV at +4, −0.23 eV at +3, −0.18 eV at +2, −0.19 eV at +1, −0.08 eV at 0, −0.14 eV at −1 and −0.14 eV at −2. HSE06 wasn't run in that cell, and its energies at those charges are given the same changes. A still larger cell might move a level by up to as much again, either way. Any other charge takes the change of the nearest one that was repeated.", "As the Fermi level rises through the gap, the defect's charge goes from +2 to +1, then 0, then −1, then −2. (+2/+1) lies 1.02 eV above the valence-band top and 2.12 eV below the conduction-band bottom. (+1/0) lies 1.41 eV above the valence-band top and 1.73 eV below the conduction-band bottom. (0/−1) lies 2.80 eV above the valence-band top and 0.33 eV below the conduction-band bottom. (−1/−2) lies 2.98 eV above the valence-band top and 0.16 eV below the conduction-band bottom.", "Counting from the valence-band top, the study from r²SCAN's energies, in the same gap, has (+3/+2) at 0.04 eV; (+2/+1) at 1.09 eV; (+1/0) at 1.77 eV; (0/−1) at 2.79 eV; (−1/−2) at 3.08 eV.", "At a charge of +2, it has 1 C at 2.14 Å and 4 Si at 2.26 Å, and one C atom has moved 2.4 Å away from it, and two C have formed a bond of 1.36 Å. At a charge of +1, with one unpaired electron and 44% of the atoms' spin on one C, it has 1 C at 2.13 Å and 4 Si at 2.23 to 2.27 Å, and one C atom has moved 2.3 Å away from it, and two C have formed a bond of 1.42 Å. At a charge of 0, it has 3 C at 1.99 to 2.20 Å and 3 Si at 2.11 to 2.30 Å. At a charge of −1, with one unpaired electron, it has 3 C at 2.00 to 2.29 Å and 3 Si at 2.13 to 2.32 Å, and one Si atom has moved 0.7 Å away from it. At a charge of −2, it has 3 C at 2.02 to 2.35 Å and 3 Si at 2.14 to 2.33 Å, and one Si atom has moved 0.8 Å away from it.", "At a charge of +4 it can rearrange, but the best such structure that was found misses being stable by 0.33 eV where it comes nearest: it has 4 Si at 2.25 to 2.35 Å, and one C atom has moved 3.1 Å away from it, and two C have formed a bond of 1.27 Å.", "The defect's own relaxation in HSE06 gained 0.03 eV at +4, 0.01 eV at +3, 0.01 eV at +2, 0.01 eV at +1, 0.01 eV at 0, 0.14 eV at −1 and 0.23 eV at −2.", "At a charge of +1 the defect can capture an electron from the conduction-band bottom, which frees 1.73 eV. The atoms then rearrange, by 37.4 amu^½ Å in mass-weighted distance, and give 1.22 eV to phonons, so the emission peaks at 0.51 eV. Of that relaxation, 0.09 eV is the correction for the cell's size, mostly for the ions' polarisation beyond it. The motion and its forces are only those within the cell. An atom moves by 1.5 Å or more, even to the nearest copy of the final structure. Any error in HSE06's gap passes into these energies. So this capture's relaxation may include a step from one well to another, which one pair of parabolas doesn't describe, and no phonon energy, Huang–Rhys factor, barrier or width is given. This isn't the light of a transition within Pt's own d or f shells, which wasn't calculated. By these energies so much of what the capture frees goes to phonons that it would hardly give light, so its peak is only for information. This hybrid's light, as it's calculated here, wasn't checked against measurement. The guest has a host atom's site at a charge of +1 but not at 0, so the zero-phonon line and any relaxation energy include that rearrangement, which a capture may not bring about.", "Where Pt has a partly filled d or f shell, its levels are less sure, since its starting structures and spins come mostly from semilocal functionals, and a hybrid too can misplace such a shell. That near the conduction-band bottom, and at so high a charge, (−1/−2) may not lie in the gap at all, given the error of the correction for the cell's size. The study stops at a charge of −2, though the defect may have room for more electrons. So a level may be missing where the Fermi level is high.", "The charge −1 is stable by only 0.09 eV, which is within this method's error, so it may not be stable at all. HSE06 often makes so wide a gap too narrow, by a few tenths of an eV or, in the widest, by over 2 eV, so levels may lie further from one edge or both than is given, and one just inside the true gap may be missed.", "The search can miss holes that are trapped on separate anions, and the hybrid was given a further start for them only where its notes say so, on one choice of atoms. So a state with several holes may lie lower than any here, by some tenths of an eV or more, which would move or add levels on the valence band's side.", "At a charge of +2 and +1 it has in effect taken one C's site in the first supercell, so the atom without a site is the host's."], "on DD-RSH-CAM": ["Our DFT code then relaxed the perfect cell and 14 of the defect's structures in DD-RSH-CAM, on the same lattice. The perfect cell's atoms hardly moved. The valence-band top and the gap of 3.34 eV are DD-RSH-CAM's by our DFT code for the crystal's own cell, whose atoms were relaxed likewise, but on a k-mesh and with its symmetry kept. That hardly changed the gap. DD-RSH-CAM's share of exact exchange falls from 100% at short range to 15% at long range, which is the inverse of the crystal's electronic permittivity, and is half way between at 0.3 Å.", "At each structure's end our DFT code searched for a lower electronic state, with the net spin free. The atoms were held in that search, so it can miss a state that is lower only once they have moved. For the states that count it found none more than 0.03 eV lower.", "Last, this hybrid relaxed the defect straight from each supplied structure. At +4, +3, +2, +1, −1 and −2 that gave the state that counts, whose gain on relaxing is from there.", "With r²SCAN, VASP also relaxed the states that are stable or nearly so in a larger supercell, of 184 atoms whose images lie 13.0 Å apart, and corrected them likewise. That changed their energies by −0.18 eV at +4, −0.23 eV at +3, −0.18 eV at +2, −0.19 eV at +1, −0.08 eV at 0, −0.14 eV at −1 and −0.14 eV at −2. DD-RSH-CAM wasn't run in that cell, and its energies at those charges are given the same changes. A still larger cell might move a level by up to as much again, either way. Any other charge takes the change of the nearest one that was repeated.", "As the Fermi level rises through the gap, the defect's charge goes from +4 to +2, then +1, then 0, then −1, then −2. (+4/+2) lies 0.03 eV above the valence-band top and 3.31 eV below the conduction-band bottom. It takes more than one electron at once, but there the charge +3 lies 0.05 eV higher, so near that a negative U isn't shown. (+2/+1) lies 1.18 eV above the valence-band top and 2.15 eV below the conduction-band bottom. (+1/0) lies 1.58 eV above the valence-band top and 1.76 eV below the conduction-band bottom. (0/−1) lies 2.92 eV above the valence-band top and 0.42 eV below the conduction-band bottom. (−1/−2) lies 3.10 eV above the valence-band top and 0.24 eV below the conduction-band bottom.", "Counting from the valence-band top, the study from r²SCAN's energies, in HSE06's gap of 3.1 eV, has (+3/+2) at 0.04 eV; (+2/+1) at 1.09 eV; (+1/0) at 1.77 eV; (0/−1) at 2.79 eV; (−1/−2) at 3.08 eV. That puts (+3/+2) 3.10 eV, (+2/+1) 2.05 eV, (+1/0) 1.37 eV, (0/−1) 0.35 eV and (−1/−2) 0.05 eV below HSE06's conduction-band bottom.", "At a charge of +4, it has 4 Si at 2.24 to 2.36 Å, and one C atom has moved 3.1 Å away from it, and two C have formed a bond of 1.27 Å. At a charge of +2, it has 1 C at 2.15 Å and 4 Si at 2.26 Å, and one C atom has moved 2.4 Å away from it, and two C have formed a bond of 1.36 Å. At a charge of +1, with one unpaired electron and 45% of the atoms' spin on one C, it has 1 C at 2.14 Å and 4 Si at 2.23 to 2.27 Å, and one C atom has moved 2.3 Å away from it, and two C have formed a bond of 1.42 Å. At a charge of 0, it has 3 C at 1.99 to 2.20 Å and 3 Si at 2.10 to 2.30 Å. At a charge of −1, with one unpaired electron, it has 3 C at 2.01 to 2.30 Å and 3 Si at 2.13 to 2.32 Å, and one Si atom has moved 0.7 Å away from it.", "The defect's own relaxation in DD-RSH-CAM gained 0.02 eV at +4, 0.01 eV at +3, 0.01 eV at +2, 0.01 eV at +1, 0.01 eV at 0, 0.14 eV at −1 and 0.23 eV at −2.", "At a charge of +1 the defect can capture an electron from the conduction-band bottom, which frees 1.76 eV. The atoms then rearrange, by 37.4 amu^½ Å in mass-weighted distance, and give 1.23 eV to phonons, so the emission peaks at 0.52 eV. Of that relaxation, 0.09 eV is the correction for the cell's size, mostly for the ions' polarisation beyond it. The motion and its forces are only those within the cell. An atom moves by 1.5 Å or more, even to the nearest copy of the final structure. Any error in DD-RSH-CAM's gap passes into these energies. So this capture's relaxation may include a step from one well to another, which one pair of parabolas doesn't describe, and no phonon energy, Huang–Rhys factor, barrier or width is given. This isn't the light of a transition within Pt's own d or f shells, which wasn't calculated. By these energies so much of what the capture frees goes to phonons that it would hardly give light, so its peak is only for information. This hybrid's light, as it's calculated here, wasn't checked against measurement. The guest has a host atom's site at a charge of +1 but not at 0, so the zero-phonon line and any relaxation energy include that rearrangement, which a capture may not bring about.", "Where Pt has a partly filled d or f shell, its levels are less sure, since its starting structures and spins come mostly from semilocal functionals, and a hybrid too can misplace such a shell. That near the valence-band top, and at so high a charge, (+4/+2) may not lie in the gap at all, given the error of the correction for the cell's size. That near the conduction-band bottom, and at so high a charge, (−1/−2) may not lie in the gap at all, given the error of the correction for the cell's size. The study stops at a charge of −2, though the defect may have room for more electrons. So a level may be missing where the Fermi level is high.", "The charge −1 is stable by only 0.09 eV, which is within this method's error, so it may not be stable at all.", "The search can miss holes that are trapped on separate anions, and the hybrid was given a further start for them only where its notes say so, on one choice of atoms. So a state with several holes may lie lower than any here, by some tenths of an eV or more, which would move or add levels on the valence band's side.", "At a charge of +4, +2 and +1 it has in effect taken one C's site in the first supercell, so the atom without a site is the host's."]}, "run_times": ["HSE06 single point, with a search for lower states, in our DFT code (96 atoms): 147 s on 8 vCPUs (AMD EPYC).", "HSE06 relaxation, with a search for lower states, in our DFT code, 3 runs (96 to 97 atoms): 65 to 413 s each on 8 vCPUs (AMD EPYC).", "HSE06 band edges of the host in our DFT code, 2 runs (8 atoms): 6 to 9 s each on 16 vCPUs (AMD EPYC).", "HSE06 relaxation of the host's own cell in our DFT code (8 atoms): 11 s on 8 vCPUs (AMD EPYC).", "HSE06 relaxation, with a search for lower states, in our DFT code, 5 runs (97 atoms): 12 to 17 s each on one H200.", "DD-RSH-CAM single point, with a search for lower states, in our DFT code (96 atoms): 237 s on 8 vCPUs (AMD EPYC).", "DD-RSH-CAM relaxation, with a search for lower states, in our DFT code, 3 runs (96 to 97 atoms): 75 to 1,184 s each on 8 vCPUs (AMD EPYC, Intel Xeon).", "DD-RSH-CAM band edges of the host in our DFT code, 2 runs (8 atoms): 7 to 9 s each on 16 vCPUs (AMD EPYC).", "DD-RSH-CAM relaxation of the host's own cell in our DFT code (8 atoms): 19 s on 8 vCPUs (AMD EPYC).", "DD-RSH-CAM relaxation, with a search for lower states, in our DFT code, 5 runs (97 atoms): 21 to 48 s each on one H200.", "HSE06 relaxation, with a search for lower states, in our DFT code, 8 runs (97 atoms): 13 to 24 s each on one H100.", "HSE06 single point, with a search for lower states, in our DFT code (97 atoms): 15 s on one H100.", "DD-RSH-CAM relaxation, with a search for lower states, in our DFT code, 8 runs (97 atoms): 20 to 40 s each on one H100.", "DD-RSH-CAM single point, with a search for lower states, in our DFT code (97 atoms): 12 s on one H100.", "HSE06 single point of a reference in our DFT code (1 atoms): 16 s on 8 vCPUs (AMD EPYC).", "r²SCAN single point, with a search for lower states, in our DFT code, 7 runs (96 to 97 atoms): 34 to 246 s each on 8 vCPUs (AMD EPYC, AMD EPYC 9755, Intel Xeon).", "r²SCAN single point of a reference in our DFT code (1 atoms): 3 s on 8 vCPUs (AMD EPYC).", "G₀W₀ of the host in our DFT code (8 atoms): 7 s on 16 vCPUs (AMD EPYC).", "G₀W₀ of a doped supercell in our DFT code, 3 runs (97 atoms): 50 to 62 s each on 16 vCPUs (AMD EPYC, Intel Xeon 6975P-C)."]}